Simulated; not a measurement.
{"formula": "BaPdPtSn", "space_group": "R3m", "property": "Bader charges", "method": {"name": "r²SCAN, with Bader's analysis of the density", "program": "our DFT code", "known_error": "In our tests on over 100 crystals, our DFT code's and VASP's mean charges of an element differed by 0.01 e in the median, and by about 0.3 e at most, in perchlorates, where our DFT code's match a calculation with all the electrons."}, "notes": ["A Bader charge is not an oxidation state: in a salt it's usually smaller, and in an alloy it also counts how the atoms share the space.", "Our own script averages the atoms' charges, and gives any maximum of the density on a bond between two like atoms of a non-metal or metalloid to those atoms.", "Electrons between the atoms, as in an electride, count as an atom's unless the density has a maximum there.", "The values leave out spin–orbit coupling."], "structure": {"cell": {"a": 4.616, "c": 16.836}, "sites": [["Ba", "3a", 0, 0, 0], ["Pd", "3a", 0, 0, 0.1951], ["Pt", "3a", 0, 0, 0.803], ["Sn", "3a", 0, 0, 0.4968]], "relaxed_in": "r²SCAN", "starting_structure": "a calculated one from the Alexandria database"}, "values": {"mean_charges_e": {"Ba": 1.33, "Pd": -0.61, "Pt": -1.09, "Sn": 0.37}, "mean_basin_volumes_Å3": {"Ba": 28.3, "Pd": 23.6, "Pt": 27.4, "Sn": 24.2}}, "ground_state": {"method": "r²SCAN", "program": "our DFT code", "energy_above_hull_meV_per_atom": 30, "magnetic_order": "none"}, "run_times": {"this_property": ["Our DFT code, r²SCAN single point with Bader charges (4 atoms, 2,646 k-points): 60 s on 4 vCPUs (AMD EPYC)."]}}